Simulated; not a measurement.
{"formula": "LaY3Mg2", "space_group": "P4/mmm", "property": "magnetic moments under pressure", "method": {"name": "r²SCAN, from cells of slightly less and more volume with the shape and atoms relaxed, at 0 K", "program": "dft", "known_error": "In our tests of r²SCAN on three strongly magnetic metals, the net moment's fall with pressure was within 12% of the measured one in two of them, but three times too small in YFe₂, and in 29 crystals whose d ln m/d ln V was 1 or more, another meta-GGA found no magnetic order in half, and typically differed by a factor of two in the rest."}, "caution": "The crystal's structure or ground state is in some doubt; see the notes after the results.", "values": {"log_moment_slope_with_log_volume": 2.58, "hydrostatic_bulk_modulus_GPa": 36.5}, "structure": {"cell": {"a": 3.782, "c": 12.744}, "sites": [["La", "1a", 0, 0, 0], ["Y", "1d", 0.5, 0.5, 0.5], ["Y", "2h", 0.5, 0.5, 0.1984], ["Mg", "2g", 0, 0, 0.3498]], "relaxed_in": "r²SCAN", "starting_structure": "a calculated one from the Alexandria database"}, "ground_state": {"method": "r²SCAN", "program": "dft", "energy_above_hull_meV_per_atom": 28, "magnetic_order": "ferromagnetic", "kind_of_order_is_decided_in_this_method": false}, "notes_on_the_results": {"notes": ["With 2% less and more volume (steps of 0.02 in ln V), and the shape and atoms relaxed, in the same magnetic order, the pressure changes by +0.75 and −0.71 GPa, which is a bulk modulus of 36.5 GPa. Each 1% of volume changes a by 0.29% and c by 0.42%.", "The integral of the spin density's size, which is 0.18 μB per atom, changes by −5.15% when squeezed and by +5.18% when stretched, so d ln m/d ln V is 2.58. The net moment changes by −0.055 and +0.056 μB per formula unit.", "The remaining notes are on the crystal's structure and ground state.", "The magnetic order is undecided, since the lowest states are too close to rank with confidence. DFT often gives a metal weak moments that the real one lacks, so this one's may not be real."]}, "run_times": {"this_property": ["r²SCAN relaxation in a fixed cell, 5 runs (6 atoms, 486 k-points, spin-polarised): from 12 s (2 steps) to 20 s (3 steps) on 16 vCPUs (AMD EPYC), summing to 80 s."]}}